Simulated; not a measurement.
{"formula": "Sc2Co5InB2", "space_group": "P4/mbm", "property": "magnetic moments under pressure", "method": {"name": "r²SCAN, from cells of slightly less and more volume with the shape and atoms relaxed, at 0 K", "program": "dft", "known_error": "In our tests of r²SCAN on three strongly magnetic metals, the net moment's fall with pressure was within 12% of the measured one in two of them, but three times too small in YFe₂, and in 29 crystals whose d ln m/d ln V was 1 or more, another meta-GGA found no magnetic order in half, and typically differed by a factor of two in the rest."}, "notes": ["The remaining notes are on the crystal's structure and ground state.", "r²SCAN puts the magnetic metals Cr, Fe and Co too low in energy beside many of their compounds, so one that has been made can seem unstable, most of all where that element is among its competing phases.", "r²SCAN can give a metal moments that are too large, or that the real one lacks, and can choose the wrong order."], "structure": {"cell": {"a": 8.898, "c": 2.984}, "sites": [["Sc", "4g", 0.1765, 0.6765, 0], ["Co", "2c", 0, 0.5, 0.5], ["Co", "8j", 0.0698, 0.2321, 0.5], ["In", "2a", 0, 0, 0], ["B", "4g", 0.3817, 0.8817, 0]], "relaxed_in": "r²SCAN", "starting_structure": "a calculated one from the Alexandria database"}, "values": {"log_moment_slope_with_log_volume": 4.32, "hydrostatic_bulk_modulus_GPa": 169}, "ground_state": {"method": "r²SCAN", "program": "dft", "energy_above_hull_meV_per_atom": 10, "magnetic_order": "ferrimagnetic", "kind_of_order_is_decided_in_this_method": false}, "notes_on_the_results": {"notes": ["With 2% less and more volume (steps of 0.02 in ln V), and the shape and atoms relaxed, in the same magnetic order, the pressure changes by +3.55 and −3.21 GPa, which is a bulk modulus of 169 GPa. Each 1% of volume changes a by 0.34% and c by 0.33%.", "The integral of the spin density's size, which is 0.34 μB per atom, changes by −8.41% when squeezed and by +8.89% when stretched, so d ln m/d ln V is 4.32. The net moment changes by −0.002 and +0.002 μB per formula unit."]}, "run_times": {"this_property": ["r²SCAN relaxation in a fixed cell, 6 runs (20 atoms, 352 k-points, spin-polarised): from 56 s (1 step) to 6.5 min (4 steps) on 16 vCPUs, summing to 19 min."]}}